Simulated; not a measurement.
{"formula": "RbNa2BO3", "space_group": "Pmmn", "property": "phonon spectrum", "method": {"name": "harmonic phonons by finite displacements in r²SCAN", "program": "The DFT code for the forces and phonopy 4.13 for the interpolation, with our own scripts for the force constants and sums", "known_error": "In our tests of r²SCAN on insulators without moments, the highest optical frequency at Γ, without any longitudinal shift, was typically 1.3% from the measured one (91 crystals) and the entropy at 298 K 1.2% (62), with nine in ten within about 6 and 4%, but one soft polar mode was 30% too low."}, "notes": ["The force constants are from frozen waves at 8 distinct wavevectors, on a superlattice that is at least 11 Å across.", "The LO–TO splitting is from Born charges and ε∞ found by perturbation theory with r²SCAN.", "The optical frequencies at Γ are without the shift of the longitudinal modes.", "The sums over the modes are given whether or not the crystal survives to each temperature, and leave out anharmonicity and thermal expansion.", "An instability between the calculated wavevectors could be missed, as could a weak one to a uniform strain.", "The Debye temperature is that of a Debye spectrum with the same mean frequency, and can lie far from the usual one, which rests on the sound waves.", "The dispersion's lines are in the reciprocal axes of the conventional cell, and run from Γ up to the wave that doubles the primitive cell. A point with * is interpolated, which is least sure for the lowest branches, and can make a real mode imaginary. At ζ = 0 the longitudinal modes have their shift for that direction.", "Wavevectors q are in the reciprocal axes of the conventional cell.", "The remaining notes are on the crystal's structure and ground state.", "The gap in r²SCAN is typically 20 to 30% too narrow, by our tests."], "values": {"has_imaginary_modes": false, "highest_frequency_cm-1": 1329, "optical_frequencies_at_gamma_cm-1": [74, 82, 83, 101, 114, 116, 130, 140, 142, 166, 177, 194, 196, 200, 207, 213, 220, 230, 251, 254, 255, 259, 261, 264, 268, 277, 295, 553, 559, 601, 604, 793, 795, 900, 901, 1148, 1180, 1248, 1251], "highest_longitudinal_frequency_at_gamma_cm-1": 1329, "frequencies_at_zone_boundary_cm-1": {"q = (0, 1/2, 0)": [45, 45, 65, 65, 89, 89, 106, 106, 119, 119, 164, 164, 183, 183, 187, 187, 201, 201, 223, 223, 239, 239, 248, 248, 248, 248, 259, 259, 340, 340, 556, 556, 603, 603, 800, 800, 900, 900, 1163, 1163, 1249, 1249], "q = (0, 0, 1/2)": [47, 62, 65, 68, 78, 79, 90, 104, 118, 137, 163, 177, 179, 194, 195, 197, 199, 208, 212, 239, 241, 245, 253, 253, 260, 260, 262, 279, 281, 309, 553, 559, 591, 603, 793, 795, 899, 905, 1152, 1182, 1268, 1327], "q = (1/2, 0, 0)": [56, 56, 57, 57, 99, 99, 99, 99, 116, 116, 174, 174, 192, 192, 194, 194, 215, 215, 229, 229, 245, 245, 251, 251, 265, 265, 269, 269, 294, 294, 564, 564, 602, 602, 794, 794, 898, 898, 1223, 1223, 1241, 1241], "q = (0, 1/2, 1/2)": [56, 56, 76, 76, 80, 80, 115, 115, 150, 150, 163, 163, 182, 182, 191, 191, 220, 220, 228, 228, 239, 239, 249, 249, 254, 254, 259, 259, 304, 304, 556, 556, 595, 595, 797, 797, 901, 901, 1166, 1166, 1282, 1282], "q = (1/2, 0, 1/2)": [70, 70, 82, 82, 82, 82, 98, 98, 169, 169, 176, 176, 185, 185, 196, 196, 207, 207, 240, 240, 242, 242, 248, 248, 259, 259, 268, 268, 287, 287, 570, 570, 592, 592, 794, 794, 898, 898, 1185, 1185, 1279, 1279], "q = (1/2, 1/2, 0)": [71, 71, 78, 78, 96, 96, 104, 104, 141, 141, 171, 171, 178, 178, 203, 203, 207, 207, 221, 221, 240, 240, 261, 261, 263, 263, 270, 270, 302, 302, 564, 564, 602, 602, 797, 797, 897, 897, 1206, 1206, 1237, 1237], "q = (1/2, 1/2, 1/2)": [78, 78, 79, 79, 96, 96, 138, 138, 147, 147, 180, 180, 189, 189, 192, 192, 217, 217, 232, 232, 245, 245, 246, 246, 253, 253, 267, 267, 286, 286, 568, 568, 592, 592, 797, 797, 897, 897, 1195, 1195, 1262, 1262]}, "dispersion_cm-1": {"(ζ, 0, 0)": {"ζ = 0": [0, 0, 0, 74, 82, 83, 101, 114, 121, 130, 140, 142, 166, 177, 194, 200, 206, 207, 213, 220, 230, 254, 255, 259, 261, 264, 268, 277, 295, 329, 556, 559, 601, 604, 793, 795, 900, 901, 1180, 1244, 1248, 1251], "ζ = 1/4*": [26, 31, 70, 77, 86, 90, 100, 110, 112, 130, 139, 157, 179, 195, 196, 201, 206, 210, 224, 226, 231, 245, 256, 257, 258, 265, 270, 274, 291, 319, 560, 562, 602, 603, 793, 795, 899, 899, 1196, 1241, 1244, 1246], "ζ = 1/2": [56, 56, 57, 57, 99, 99, 99, 99, 116, 116, 174, 174, 192, 192, 194, 194, 215, 215, 229, 229, 245, 245, 251, 251, 265, 265, 269, 269, 294, 294, 564, 564, 602, 602, 794, 794, 898, 898, 1223, 1223, 1241, 1241]}, "(0, ζ, 0)": {"ζ = 0": [0, 0, 0, 74, 82, 83, 113, 114, 116, 130, 140, 142, 166, 179, 194, 196, 200, 207, 213, 223, 230, 251, 254, 255, 259, 264, 268, 277, 295, 353, 553, 559, 601, 604, 795, 804, 900, 901, 1148, 1180, 1248, 1251], "ζ = 1/4*": [23, 33, 63, 68, 76, 87, 110, 116, 123, 127, 128, 152, 175, 186, 190, 190, 205, 217, 222, 223, 230, 242, 248, 251, 256, 256, 260, 266, 320, 350, 554, 558, 602, 604, 797, 803, 900, 901, 1152, 1175, 1249, 1251], "ζ = 1/2": [45, 45, 65, 65, 89, 89, 106, 106, 119, 119, 164, 164, 183, 183, 187, 187, 201, 201, 223, 223, 239, 239, 248, 248, 248, 248, 259, 259, 340, 340, 556, 556, 603, 603, 800, 800, 900, 900, 1163, 1163, 1249, 1249]}, "(0, 0, ζ)": {"ζ = 0": [0, 0, 0, 74, 82, 83, 101, 116, 130, 135, 140, 142, 166, 177, 194, 196, 200, 207, 213, 220, 230, 251, 254, 255, 259, 261, 264, 277, 293, 355, 553, 559, 601, 606, 793, 795, 900, 901, 1148, 1180, 1251, 1329], "ζ = 1/4*": [30, 33, 70, 75, 80, 83, 91, 111, 129, 133, 145, 164, 176, 186, 189, 197, 197, 205, 208, 232, 235, 247, 252, 253, 260, 261, 264, 279, 288, 337, 553, 559, 597, 604, 793, 795, 900, 903, 1150, 1181, 1259, 1328], "ζ = 1/2": [47, 62, 65, 68, 78, 79, 90, 104, 118, 137, 163, 177, 179, 194, 195, 197, 199, 208, 212, 239, 241, 245, 253, 253, 260, 260, 262, 279, 281, 309, 553, 559, 591, 603, 793, 795, 899, 905, 1152, 1182, 1268, 1327]}}, "density_of_states": {"bin_width_cm-1": 100, "percent_of_modes": [15, 23, 31, 3, 0, 8, 2, 5, 4, 1, 0, 4, 5, 0]}, "mean_frequency_cm-1": 384, "mean_frequency_by_element_cm-1": {"Rb": 87, "Na": 216, "B": 885, "O": 429}, "debye_temperature_of_the_mean_frequency_K": 738, "widest_gap_cm-1": 243, "branch_groups": [{"branches": 30, "range_cm-1": [0, 355], "kinetic_energy_percent": {"Na": 40, "O": 36, "Rb": 20}}, {"branches": 2, "range_cm-1": [553, 570], "kinetic_energy_percent": {"O": 92}}, {"branches": 2, "range_cm-1": [591, 606], "kinetic_energy_percent": {"O": 91}}, {"branches": 2, "range_cm-1": [793, 804], "kinetic_energy_percent": {"B": 83, "O": 17}}, {"branches": 2, "range_cm-1": [897, 905], "kinetic_energy_percent": {"O": 99}}, {"branches": 4, "range_cm-1": [1148, 1329], "kinetic_energy_percent": {"B": 73, "O": 27}}], "zero_point_energy_meV_per_atom": 71.5, "vibrational_free_energy_meV_per_atom": {"50 K": 71, "100 K": 69, "200 K": 56, "298 K": 36, "600 K": -61, "1000 K": -245}, "vibrational_entropy_J_per_K_mol_atoms": {"50 K": 2.1, "100 K": 7.1, "200 K": 16.3, "298 K": 23.3, "600 K": 37.8, "1000 K": 49.7}, "isochoric_heat_capacity_J_per_K_mol_atoms": {"50 K": 4.3, "100 K": 10.3, "200 K": 16.1, "298 K": 18.7, "600 K": 22.4, "1000 K": 23.9}, "isochoric_specific_heat_at_298_K_J_per_g_K": 0.689, "mean_on_site_force_constant_N_per_m": {"Rb": 46, "Na": 69, "B": 595, "O": 270}, "rms_displacement_along_one_axis_at_298_K_Å": {"Rb": 0.125, "Na": 0.112, "B": 0.092, "O": 0.115}, "rms_displacement_along_one_axis_at_0_K_Å": {"Rb": 0.05, "Na": 0.062, "B": 0.055, "O": 0.065}, "rms_displacement_by_axis_at_298_K_Å": {"Rb": {"a": 0.121, "b": 0.129, "c": 0.126}, "Na": {"a": 0.112, "b": 0.115, "c": 0.109}, "B": {"a": 0.092, "b": 0.091, "c": 0.093}, "O": {"a": 0.1, "b": 0.136, "c": 0.104}}}, "structure": {"origin_choice": 2, "cell": {"a": 5.668, "b": 6.084, "c": 5.526}, "sites": [["Rb", "2a", 0.25, 0.25, 0.1104], ["Na", "4e", 0.25, 0.5187, 0.6343], ["B", "2b", 0.25, 0.75, 0.2133], ["O", "2b", 0.25, 0.75, 0.9639], ["O", "4f", 0.5398, 0.25, 0.655]], "relaxed_in": "r²SCAN", "starting_structure": "a measured one from the Crystallography Open Database"}, "ground_state": {"method": "r²SCAN", "program": "dft", "energy_above_hull_meV_per_atom": 0, "magnetic_order": "none"}, "notes_on_the_results": {"notes": ["The zone's boundary is listed only where a wave doubles the cell. The softest mode there has 58% of its kinetic energy on Rb, 23% on O and 15% on Na, and moves the atoms mostly along a. Rb moves furthest."]}, "run_times": {"this_property": ["r²SCAN single point, 15 runs (14 atoms, 4×4×4 k-mesh): 11 to 16 s each on 4 vCPUs (AMD EPYC), summing to 3.5 min.", "r²SCAN single point, 47 runs (28 atoms, 32 k-points): 10 to 20 s each on 16 vCPUs (AMD EPYC), summing to 9.9 min.", "r²SCAN DFPT permittivity and Born charges with their ground state (14 atoms, 54 k-points, further k-points of its own for the field's response): 11 s on 16 vCPUs (AMD EPYC).", "phonopy, phonon spectrum and thermal properties from given force constants (14 atoms): 3 s on 4 vCPUs (AMD EPYC).", "phonopy, phonon density of states from given force constants (14 atoms): 2 s on 4 vCPUs (AMD EPYC).", "phonopy, phonon dispersion from given force constants (14 atoms): 1 s on 4 vCPUs (AMD EPYC).", "Together these used 2.9 vCPU-hours."]}}